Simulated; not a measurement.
{"formula": "AgSbTe2", "space_group": "R-3m", "property": "optical response and colour of a metal", "method": {"name": "r²SCAN+rVV10", "program": "dft", "known_error": "In our tests on 21 metals, its reflectance near 633 nm missed the measured one by 4 percentage points in the median, but by 19 to 28 in copper, TiN and AuAl₂, and in an earlier test by 38 in VN."}, "notes": ["The spectrum is that of independent particles, without local fields or spin–orbit coupling. The free electrons' damping isn't calculated, but taken as 0.1 eV. The transitions between bands are smeared by 0.1 eV, and their lifetimes, which would smooth peaks and dips, are left out.", "A reflectance is a flat surface's at normal incidence, and the colour is that of its mirror reflection in daylight. They and ε are means over polarisations. The film is free-standing and has that mean ε, and the sunlight is AM1.5G. The sphere is far smaller than the wavelength, and a value for a range is a mean over photon energy. The dip is the lowest clear local minimum from 390 to 750 nm, and its place is only rough.", "r²SCAN+rVV10 puts the filled d bands of Ag too high, so any transitions from them begin too low, in a true metal by some tenths of an eV.", "The lowest plasmon is taken as the first energy at which ε₁ rises through zero with an ε₂ under 2, or under 5 if that zero is sharp. The strongest peak of energy loss can lie far higher.", "The remaining notes are on the crystal's structure and ground state.", "r²SCAN+rVV10 puts Cu's and Ag's filled d levels too high, so such a compound's gap is typically 0.6 to 1.1 eV too narrow, and can close."], "caution": "The crystal's structure or ground state is in some doubt; see the notes after the results.", "values": {"unscreened_plasma_energy_of_free_electrons_eV": 2.78, "polarisation_of_plasmon_and_onset": "none, as they are those of the mean ε", "lowest_plasmon_eV": 6.53, "interband_onset_eV": 0.73, "reflectance_percent": {"450 nm": 78, "550 nm": 76, "633 nm": 70, "650 nm": 68}, "permittivity_at_633_nm": {"ε1": 17, "ε2": 76}, "dip_in_reflectance": {"wavelength_nm": 750, "reflectance_percent": 59}, "interband_ε2": {"0.5 eV": 0.02, "0.75 eV": 1.3, "1 eV": 14, "1.25 eV": 41, "1.5 eV": 58, "2 eV": 78, "3 eV": 14, "5 eV": 2.0}, "colour_CIELAB": {"L*": 89, "a*": -2, "b*": -2, "C*": 3}, "sunlight_absorbed_by_an_opaque_piece_percent": 33, "daylight_through_a_10_nm_film_percent": 5, "width_of_hyperbolic_range_eV": 0.0, "absorption_of_a_small_sphere_in_water_um2_per_um3": {"400 to 700 nm": 5.6, "700 to 1350 nm": 1.6}, "mean_interband_ε2_from_800_to_2500_nm": 24}, "structure": {"cell": {"a": 4.314, "c": 20.698}, "sites": [["Ag", "3a", 0, 0, 0], ["Sb", "3b", 0, 0, 0.5], ["Te", "6c", 0, 0, 0.2541]], "relaxed_in": "r²SCAN+rVV10", "starting_structure": "a guess, made by putting other elements into another crystal's structure, and relaxing or resizing it with learned potentials"}, "ground_state": {"method": "r²SCAN+rVV10", "program": "dft", "energy_above_hull_meV_per_atom": 11, "magnetic_order": "none"}, "notes_on_the_results": {"notes": ["The mean ε₁ first rises through zero at 0.44 eV, but with an ε₂ of 8.9 that is too damped to count as a plasmon. The lowest zero that is sharp, or has little loss, is the plasmon at 6.53 eV. By axis, the lowest plasmons are: none under 8 eV (a zero at 0.43 eV is too damped) across c and 6.40 eV (a zero at 0.45 eV is too damped) along c.", "Up to 8 eV, the mean ε₂ of the transitions between bands has local peaks of 68 at 1.4 eV, 78 at 2.0 eV, 3.6 at 6.0 eV and 5.7 at 7.2 eV. It first reaches 1 at 0.73 eV. A clear window, in which it stays under 1 just above the plasmon, is looked for only where the plasmon lies under 5 eV.", "At 633 nm, depending on the polarisation, it reflects 69% across c and 73% along c, a contrast of 4 points.", "Between 0.5 and 5 eV, a small sphere of it in water absorbs with its most prominent peak at 4.72 eV, where its cross-section for each volume is 268 μm² per μm³ and ε is −3.4 + 1.7i for the polarisation that absorbs most. The sphere's plasmon needs ε₁ near −3.5 and a small ε₂.", "From 6.41 eV to 6.66 eV, ε₁ is negative for one polarisation and positive for another, and that is the widest of several such stretches. But to count as hyperbolic it has to be larger in size than ε₂ in both, and no such range is 0.05 eV wide. Within that stretch it comes nearest at 6.49 eV, where ε is −0.59 + 2.7i across c and 0.51 + 2.4i along c.", "The remaining notes are on the crystal's structure and ground state.", "The crystal's relaxation moved far from the starting structure.", "The crystal's relaxation began in space group C2/c with 16 atoms in the primitive cell, and ended within 0.03 Å of the higher symmetry of space group R-3m."]}, "run_times": {"this_property": ["r²SCAN+rVV10 single point with independent-particle optics (4 atoms, 500 k-points, 65 bands, k·p interpolation between the k-points): 40 s on 4 vCPUs (Intel Xeon)."]}}